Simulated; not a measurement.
{"material": "amorphous Al₂Hf₂O₇ on monolayer MoS₂", "family": "amorphous insulators on monolayer channels", "design": {"channel": "MoS2", "host": "Hf", "guest": "Al", "share": 0.5, "nitrogen": 0}, "what": "one periodic stack of amorphous Al₂Hf₂O₇ and monolayer MoS₂, with two interfaces", "formula": "Al22Hf22Mo12H8O81S24", "method": "A stack is periodic, with one perfect trigonal prismatic sheet of 12 formula units between the two faces of a film of the insulator. The film was melted and quenched alone by the learned potential PET-MAD, with every mass set to 25 u, and four hydrogens on each face, which extra anions balance (two H₂O in an oxide). Restraints kept it within 21 Å, the anions apart, and each hydrogen on an anion near its face. That potential, with D3's dispersion, laid the sheet on the film and set the stack's height. Then r²SCAN+rVV10 relaxed its atoms for up to about eight steps at Γ, and r²SCAN at one other k-point lined up the sheet and the film's middle by the potentials at their atoms. The insulator's edges are medians over 6 cells of the glass alone, which PET-MAD quenched and r²SCAN relaxed. They are from PBE0 with 1/ε∞ of exact exchange, in one snapshot of PET-MAD's zero-point and 300 K vibrations. The sheet is cut from the 2H crystal, as r²SCAN+rVV10 relaxes that. Its edges are the free sheet's in HSE06, each moved as spin–orbit coupling moves r²SCAN's. The code is our DFT code, but for the crystal, the spin–orbit shifts and the glass's ε∞, which are VASP's.", "check_against_measurements": {"summary": "This method failed its check, against 20 barriers for holes by photoemission on MoS₂ and WS₂ of one or more layers. A change of insulator was 1.31 eV off (root mean square), where 0.5 was allowed and predicting no change gives 1.28. The values were 1.0 eV off, and the worst, one each of TiO₂ and ZnO, 2.5 eV. Three changes of channel on silica were 0.95 eV off, against 0.57. Six conduction edges by internal photoemission were from 0.4 eV too low to 1.4 eV too high. These figures are from before hydrogen was tethered to the anions in the melt. The channel's gap, which the barrier for electrons subtracts, is unchecked, as are the density, the permittivity and the bonds.", "properties": {}}, "caveats": ["The barriers rest on the dipoles of the film's faces, which the potential and the assumed amount of hydrogen set, and the standard errors leave that out. The potential feels no long-range field, and nothing keeps a film unpolarised. So a stack's barriers are for the film's middle, between faces whose own can differ by 2 eV. An insulator that is grown on a sheet may meet it quite differently, and its screening of the sheet's gap isn't included.", "A stack has a gap if r²SCAN gives it over 0.3 eV at its one k-point. The others are averaged in, and the mean is unsound if they are the majority.", "By our own rule, a cell is partly crystallised if its cations' strongest Bragg peak is over half a perfect crystal's. Glassy ones have 0.15 to 0.4 of it, and some lie between.", "The hybrid's gaps of these glasses can miss those of real films by about 2 eV either way. Silica's is 9.9 eV against a measured 8.9 (Afanas'ev and Stesmans, 2000).", "The quick quench leaves defects in some films, such as molecules of water, or silicon with under four anions."], "against_photoemission": "This very pair wasn't compared. In the check's Al₀.₅₇Hf₀.₄₃O₁.₇₂ on multilayer MoS₂, the barrier for holes is 0.18 eV below one group's measured value. This design may miss by another amount.", "this_stack": {"electron_barrier_ev": 2.397, "hole_barrier_ev": 2.157, "r2scan_gap_at_one_k_point_ev": 2.114}, "mean_of_all_stacks": {"electron_barrier_ev": 2.344, "hole_barrier_ev": 2.21, "percent_with_a_gap": 100.0}, "partly_crystallised": false, "strongest_bragg_peak_of_the_cations": 0.2, "closest_pair_across_without_hydrogen": {"atoms": "S–O", "angstrom": 2.92}, "hydrogens_on_no_anion": 0, "oxygens_with_two_or_more_hydrogens": 0, "quench_ps": 13.8, "structure_from_learned_potential": {"lattice_angstrom": [[11.0, 0.0, 0.0], [-5.5, 9.526, 0.0], [0.0, 0.0, 25.477]], "sites_fractional": [["Mo", 0.1707, 0.6741, 0.0541], ["S", 0.8382, 0.3415, 0.9933], ["S", 0.8372, 0.3414, 0.1154], ["Mo", 0.3374, 0.0074, 0.0543], ["S", 0.0047, 0.6734, 0.9929], ["S", 0.0048, 0.6745, 0.115], ["Mo", 0.1709, 0.1735, 0.0543], ["S", 0.8389, 0.8418, 0.9928], ["S", 0.8396, 0.8407, 0.1142], ["Mo", 0.337, 0.5068, 0.0539], ["S", 0.0029, 0.1751, 0.9946], ["S", 0.0036, 0.1741, 0.1155], ["Mo", 0.5043, 0.8419, 0.0535], ["S", 0.1701, 0.5071, 0.9933], ["S", 0.1715, 0.5084, 0.1152], ["Mo", 0.5044, 0.341, 0.0543], ["S", 0.1721, 0.0076, 0.9933], ["S", 0.1708, 0.007, 0.1153], ["Mo", 0.6719, 0.6742, 0.0536], ["S", 0.3375, 0.3402, 0.9932], ["S", 0.3373, 0.3411, 0.1153], ["Mo", 0.8367, 0.0073, 0.0543], ["S", 0.5044, 0.674, 0.9925], ["S", 0.5043, 0.6752, 0.1138], ["Mo", 0.6713, 0.1753, 0.054], ["S", 0.3367, 0.8412, 0.9929], ["S", 0.3379, 0.8409, 0.1149], ["Mo", 0.8383, 0.5074, 0.0542], ["S", 0.5037, 0.1743, 0.9933], ["S", 0.5043, 0.1745, 0.1153], ["Mo", 0.0059, 0.8405, 0.0536], ["S", 0.6717, 0.507, 0.9931], ["S", 0.6715, 0.5086, 0.1152], ["Mo", 0.0036, 0.3418, 0.0547], ["S", 0.6716, 0.0088, 0.9929], ["S", 0.67, 0.0083, 0.1147], ["O", 0.5616, 0.6864, 0.4933], ["Al", 0.3145, 0.6694, 0.3555], ["Al", 0.2417, 0.3227, 0.3821], ["Hf", 0.0965, 0.3917, 0.4892], ["O", 0.3508, 0.5057, 0.3712], ["Hf", 0.946, 0.5041, 0.4026], ["O", 0.5305, 0.4541, 0.8692], ["O", 0.7252, 0.0308, 0.6009], ["O", 0.7536, 0.3448, 0.2443], ["O", 0.2157, 0.8772, 0.4908], ["Hf", 0.3062, 0.0675, 0.4382], ["O", 0.9223, 0.5179, 0.7636], ["O", 0.3923, 0.0283, 0.5745], ["O", 0.7707, 0.6456, 0.2572], ["O", 0.4333, 0.2417, 0.6337], ["O", 0.7809, 0.0373, 0.397], ["O", 0.3671, 0.7396, 0.5514], ["O", 0.3322, 0.3498, 0.575], ["Hf", 0.6956, 0.8769, 0.5349], ["O", 0.47, 0.1633, 0.2857], ["O", 0.3114, 0.4806, 0.4735], ["O", 0.9086, 0.7797, 0.7548], ["Hf", 0.4468, 0.2555, 0.5518], ["O", 0.4561, 0.7384, 0.407], ["Hf", 0.7128, 0.2559, 0.4962], ["O", 0.3498, 0.5507, 0.6349], ["Al", 0.0583, 0.7215, 0.4842], ["O", 0.2932, 0.5898, 0.2886], ["O", 0.7611, 0.4438, 0.4663], ["Al", 0.4248, 0.014, 0.325], ["O", 0.644, 0.751, 0.712], ["Hf", 0.5745, 0.9473, 0.3999], ["Al", 0.1735, 0.2024, 0.8327], ["O", 0.0866, 0.9922, 0.4391], ["O", 0.5934, 0.118, 0.3581], ["O", 0.0826, 0.2819, 0.4091], ["Al", 0.3038, 0.0841, 0.7406], ["O", 0.5043, 0.1784, 0.4837], ["O", 0.627, 0.7428, 0.8295], ["O", 0.7391, 0.4082, 0.6625], ["O", 0.3019, 0.1667, 0.8049], ["Hf", 0.0285, 0.171, 0.7192], ["O", 0.5991, 0.7262, 0.5892], ["O", 0.8451, 0.6594, 0.8549], ["O", 0.6564, 0.295, 0.5661], ["O", 0.187, 0.6441, 0.6947], ["Al", 0.5676, 0.7765, 0.7727], ["O", 0.8308, 0.5664, 0.5811], ["O", 0.5834, 0.1118, 0.6736], ["Al", 0.4633, 0.5936, 0.4318], ["O", 0.0591, 0.563, 0.4787], ["O", 0.94, 0.6958, 0.4304], ["Al", 0.3766, 0.2192, 0.3318], ["O", 0.416, 0.854, 0.3322], ["Al", 0.5286, 0.6751, 0.6547], ["O", 0.6812, 0.8396, 0.2077], ["O", 0.8702, 0.99, 0.6912], ["Al", 0.9022, 0.2124, 0.3936], ["O", 0.5803, 0.6695, 0.3044], ["O", 0.8913, 0.9737, 0.565], ["O", 0.116, 0.3921, 0.7399], ["O", 0.9971, 0.4796, 0.6293], ["O", 0.3483, 0.2546, 0.4031], ["Hf", 0.6788, 0.0117, 0.6798], ["O", 0.1447, 0.7636, 0.6041], ["Hf", 0.9394, 0.1723, 0.5903], ["O", 0.8919, 0.3065, 0.4499], ["O", 0.138, 0.6031, 0.3759], ["Hf", 0.404, 0.4797, 0.2888], ["Hf", 0.7252, 0.6047, 0.4862], ["O", 0.6666, 0.5212, 0.7867], ["O", 0.3899, 0.4456, 0.73], ["O", 0.8063, 0.5072, 0.3487], ["Al", 0.8549, 0.6207, 0.7829], ["Al", 0.2815, 0.4901, 0.7685], ["Al", 0.6373, 0.6827, 0.236], ["O", 0.8821, 0.3038, 0.553], ["O", 0.8564, 0.7351, 0.649], ["O", 0.1814, 0.4785, 0.5576], ["Al", 0.6661, 0.6173, 0.8447], ["O", 0.6252, 0.9982, 0.4948], ["Hf", 0.6857, 0.3093, 0.316], ["Hf", 0.457, 0.3678, 0.7881], ["O", 0.6221, 0.5824, 0.4164], ["Hf", 0.3562, 0.826, 0.7216], ["O", 0.2873, 0.3912, 0.8219], ["Hf", 0.4084, 0.9173, 0.5166], ["O", 0.2567, 0.2779, 0.3132], ["O", 0.9586, 0.7686, 0.5262], ["O", 0.8699, 0.2246, 0.6939], ["O", 0.3102, 0.9406, 0.7782], ["O", 0.1053, 0.9628, 0.5952], ["O", 0.1035, 0.2564, 0.6406], ["Hf", 0.4098, 0.5504, 0.5483], ["Hf", 0.3247, 0.3427, 0.6546], ["Al", 0.7259, 0.556, 0.6369], ["O", 0.1517, 0.1531, 0.897], ["O", 0.0436, 0.197, 0.5206], ["Al", 0.9785, 0.7609, 0.5956], ["Hf", 0.0593, 0.0076, 0.5201], ["Al", 0.8318, 0.8179, 0.7048], ["O", 0.8679, 0.321, 0.3519], ["O", 0.0275, 0.1363, 0.7931], ["O", 0.3768, 0.6747, 0.7695], ["Hf", 0.7161, 0.6273, 0.3427], ["O", 0.8539, 0.8193, 0.3576], ["O", 0.5568, 0.4675, 0.5267], ["Al", 0.9247, 0.8552, 0.4187], ["Al", 0.5696, 0.2574, 0.6758], ["O", 0.2954, 0.0356, 0.3569], ["Al", 0.8283, 0.4052, 0.5965], ["O", 0.8179, 0.8437, 0.4749], ["O", 0.2115, 0.1624, 0.706], ["O", 0.5377, 0.3999, 0.3213], ["O", 0.5584, 0.5209, 0.6497], ["O", 0.4735, 0.8159, 0.6619], ["O", 0.2661, 0.142, 0.5093], ["O", 0.4162, 0.9563, 0.435], ["Hf", 0.9822, 0.4432, 0.7078], ["Al", 0.2504, 0.9523, 0.6191], ["O", 0.4813, 0.5296, 0.2187], ["O", 0.5707, 0.931, 0.7525], ["Hf", 0.2086, 0.6207, 0.6137], ["O", 0.2879, 0.9591, 0.6865], ["O", 0.4836, 0.2429, 0.7358], ["H", 0.695, 0.2998, 0.2143], ["H", 0.3033, 0.6484, 0.259], ["H", 0.7965, 0.5839, 0.2399], ["H", 0.7697, 0.9213, 0.2149], ["H", 0.9147, 0.7495, 0.8684], ["H", 0.3379, 0.9602, 0.8143], ["H", 0.4578, 0.4432, 0.8931], ["H", 0.0662, 0.132, 0.9144]]}, "structure_after_r2scan": {"lattice_angstrom": [[11.0, 0.0, 0.0], [-5.5, 9.526, 0.0], [0.0, 0.0, 25.477]], "sites_fractional": [["Mo", 0.1989, 0.7126, 0.0531], ["S", 0.8653, 0.3795, 0.9919], ["S", 0.8651, 0.38, 0.1147], ["Mo", 0.3656, 0.046, 0.0537], ["S", 0.0322, 0.7124, 0.9916], ["S", 0.0322, 0.7129, 0.1143], ["Mo", 0.1981, 0.2117, 0.0527], ["S", 0.8659, 0.8801, 0.9915], ["S", 0.8666, 0.8794, 0.1137], ["Mo", 0.3648, 0.5453, 0.0524], ["S", 0.0311, 0.214, 0.9927], ["S", 0.0321, 0.2125, 0.1146], ["Mo", 0.5321, 0.8792, 0.0529], ["S", 0.1976, 0.5456, 0.9917], ["S", 0.1998, 0.5464, 0.1145], ["Mo", 0.5316, 0.3794, 0.053], ["S", 0.2007, 0.0457, 0.992], ["S", 0.1983, 0.0459, 0.1146], ["Mo", 0.6985, 0.7131, 0.0529], ["S", 0.3644, 0.378, 0.9913], ["S", 0.3639, 0.3782, 0.1138], ["Mo", 0.865, 0.0462, 0.0533], ["S", 0.532, 0.7127, 0.9912], ["S", 0.5302, 0.7113, 0.1134], ["Mo", 0.6989, 0.2129, 0.0533], ["S", 0.3653, 0.8798, 0.992], ["S", 0.3657, 0.8788, 0.1147], ["Mo", 0.8652, 0.5463, 0.0531], ["S", 0.5319, 0.2124, 0.9921], ["S", 0.5326, 0.2137, 0.1148], ["Mo", 0.033, 0.8796, 0.0527], ["S", 0.6985, 0.5463, 0.9918], ["S", 0.6982, 0.5465, 0.1144], ["Mo", 0.0316, 0.3799, 0.0536], ["S", 0.6988, 0.0465, 0.9918], ["S", 0.6983, 0.0457, 0.1146], ["O", 0.5553, 0.6771, 0.4935], ["Al", 0.3094, 0.6629, 0.3565], ["Al", 0.2372, 0.3161, 0.382], ["Hf", 0.0909, 0.3819, 0.4892], ["O", 0.3469, 0.4994, 0.3714], ["Hf", 0.9392, 0.4952, 0.403], ["O", 0.5208, 0.4411, 0.8698], ["O", 0.7132, 0.017, 0.6004], ["O", 0.7499, 0.3436, 0.2456], ["O", 0.2069, 0.8682, 0.4924], ["Hf", 0.2999, 0.06, 0.4382], ["O", 0.9131, 0.5043, 0.7627], ["O", 0.3847, 0.0182, 0.5747], ["O", 0.7643, 0.6374, 0.258], ["O", 0.4255, 0.2293, 0.6343], ["O", 0.7746, 0.0289, 0.3965], ["O", 0.3627, 0.7313, 0.5519], ["O", 0.3272, 0.3402, 0.5755], ["Hf", 0.6881, 0.8679, 0.5355], ["O", 0.4674, 0.1567, 0.2865], ["O", 0.3066, 0.4705, 0.4735], ["O", 0.8991, 0.766, 0.755], ["Hf", 0.44, 0.2452, 0.5522], ["O", 0.4487, 0.7307, 0.4085], ["Hf", 0.7055, 0.2469, 0.4962], ["O", 0.343, 0.5397, 0.6351], ["Al", 0.0507, 0.7116, 0.4854], ["O", 0.286, 0.5833, 0.2896], ["O", 0.7544, 0.4346, 0.4661], ["Al", 0.4201, 0.0075, 0.3261], ["O", 0.6343, 0.7369, 0.7124], ["Hf", 0.5681, 0.9397, 0.4013], ["Al", 0.1592, 0.1866, 0.8322], ["O", 0.0804, 0.9835, 0.4398], ["O", 0.5861, 0.1125, 0.361], ["O", 0.0777, 0.2748, 0.4091], ["Al", 0.2954, 0.0713, 0.7414], ["O", 0.4974, 0.1679, 0.4838], ["O", 0.6185, 0.729, 0.8296], ["O", 0.7311, 0.3959, 0.6626], ["O", 0.2904, 0.1524, 0.8059], ["Hf", 0.0209, 0.1579, 0.7179], ["O", 0.5942, 0.7151, 0.5896], ["O", 0.8359, 0.6441, 0.8546], ["O", 0.6492, 0.2846, 0.5661], ["O", 0.1785, 0.6302, 0.6949], ["Al", 0.5577, 0.7624, 0.7732], ["O", 0.8248, 0.5553, 0.5817], ["O", 0.5748, 0.0997, 0.6752], ["Al", 0.458, 0.5857, 0.432], ["O", 0.0512, 0.553, 0.4797], ["O", 0.9339, 0.6876, 0.4315], ["Al", 0.3719, 0.213, 0.3317], ["O", 0.4118, 0.8476, 0.3331], ["Al", 0.5215, 0.663, 0.6546], ["O", 0.6905, 0.8409, 0.2093], ["O", 0.8602, 0.9761, 0.691], ["Al", 0.8965, 0.2039, 0.3938], ["O", 0.575, 0.6642, 0.3051], ["O", 0.8838, 0.9655, 0.5655], ["O", 0.1056, 0.3773, 0.7395], ["O", 0.9912, 0.4691, 0.6284], ["O", 0.3439, 0.2482, 0.4032], ["Hf", 0.6705, 0.9997, 0.6792], ["O", 0.1381, 0.7535, 0.6048], ["Hf", 0.9304, 0.1627, 0.5915], ["O", 0.8856, 0.2963, 0.4505], ["O", 0.1321, 0.5943, 0.3771], ["Hf", 0.3986, 0.4748, 0.2887], ["Hf", 0.7193, 0.596, 0.4863], ["O", 0.6563, 0.5077, 0.7867], ["O", 0.3812, 0.4334, 0.7308], ["O", 0.7991, 0.499, 0.3499], ["Al", 0.8447, 0.6059, 0.7825], ["Al", 0.2704, 0.4757, 0.7687], ["Al", 0.6344, 0.68, 0.2369], ["O", 0.8731, 0.2919, 0.5533], ["O", 0.8482, 0.7235, 0.6492], ["O", 0.1763, 0.4693, 0.5574], ["Al", 0.6572, 0.6032, 0.8452], ["O", 0.6167, 0.9868, 0.4934], ["Hf", 0.6794, 0.3018, 0.317], ["Hf", 0.446, 0.354, 0.789], ["O", 0.6161, 0.5743, 0.4166], ["Hf", 0.3486, 0.8137, 0.7218], ["O", 0.2748, 0.3753, 0.8222], ["Hf", 0.3997, 0.9072, 0.5165], ["O", 0.252, 0.272, 0.3131], ["O", 0.9497, 0.7584, 0.5269], ["O", 0.8653, 0.2125, 0.6883], ["O", 0.3034, 0.9287, 0.779], ["O", 0.0981, 0.9524, 0.5955], ["O", 0.0991, 0.2452, 0.6399], ["Hf", 0.4043, 0.5399, 0.5482], ["Hf", 0.318, 0.3318, 0.6546], ["Al", 0.7183, 0.5442, 0.6368], ["O", 0.1174, 0.1294, 0.8958], ["O", 0.0375, 0.1891, 0.5219], ["Al", 0.9712, 0.7505, 0.596], ["Hf", 0.0529, 0.9998, 0.5207], ["Al", 0.8221, 0.8045, 0.7051], ["O", 0.8616, 0.3128, 0.3525], ["O", 0.0147, 0.1205, 0.7916], ["O", 0.3669, 0.6606, 0.7699], ["Hf", 0.7103, 0.6201, 0.3431], ["O", 0.8498, 0.8106, 0.3579], ["O", 0.5511, 0.4581, 0.5269], ["Al", 0.9183, 0.8469, 0.4194], ["Al", 0.5612, 0.2455, 0.6766], ["O", 0.2901, 0.0299, 0.3568], ["Al", 0.8207, 0.3935, 0.5968], ["O", 0.8116, 0.8358, 0.4752], ["O", 0.2035, 0.1495, 0.7066], ["O", 0.5321, 0.3938, 0.3214], ["O", 0.5506, 0.5087, 0.6499], ["O", 0.4635, 0.8024, 0.6617], ["O", 0.2596, 0.1341, 0.5096], ["O", 0.4053, 0.9454, 0.4352], ["Hf", 0.9763, 0.4332, 0.7066], ["Al", 0.2435, 0.9426, 0.6195], ["O", 0.4776, 0.5293, 0.2189], ["O", 0.562, 0.9168, 0.7522], ["Hf", 0.2038, 0.611, 0.6133], ["O", 0.2804, 0.9477, 0.6869], ["O", 0.4747, 0.2308, 0.7367], ["H", 0.6958, 0.2954, 0.215], ["H", 0.2903, 0.6398, 0.2601], ["H", 0.7876, 0.5731, 0.2412], ["H", 0.7781, 0.9194, 0.2203], ["H", 0.9077, 0.7302, 0.8699], ["H", 0.3305, 0.9486, 0.8152], ["H", 0.4501, 0.4299, 0.8949], ["H", 0.0197, 0.0902, 0.9041]]}, "definitions": "The barrier for holes is the channel's valence edge less the insulator's, and that for electrons is the insulator's conduction edge less the channel's. By our own rule, the glass's valence edge passes over one filled level for every 20 anions, which in oxides usually puts it 0.2 to 0.7 eV under the highest, and with nitrogen can put it further. Its conduction edge passes over up to as many empty levels that are spread over fewer than ten atoms.", "run_times": ["r²SCAN and HSE06 on the channel in our DFT code, 2 runs (3 to 12 atoms): 8 to 30 s each on 16 vCPUs (AMD EPYC, Intel Xeon).", "melt, quench and vibrations of the glass with PET-MAD, 6 runs (110 atoms): 1,183 to 3,055 s each on 4 vCPUs (AMD EPYC, Intel Xeon).", "r²SCAN relaxation of the glass in our DFT code, 6 runs (110 atoms): 103 to 421 s each on 16 vCPUs (AMD EPYC, Intel Xeon).", "levels of the glass in our DFT code, once with HSE06 and twice with dielectric-dependent PBE0, 6 runs (110 atoms): 289 to 497 s each on 16 vCPUs (AMD EPYC).", "melt and quench of the film with PET-MAD, 16 runs (133 atoms): 1,150 to 2,644 s each on 4 vCPUs (AMD EPYC, Intel Xeon).", "relaxation of the sheet on the film with PET-MAD and D3, 16 runs (169 atoms): 269 to 745 s each on 4 vCPUs (AMD EPYC, Intel Xeon).", "r²SCAN+rVV10 relaxation of the stack in our DFT code, 16 runs (169 atoms): 70 to 185 s each on 16 vCPUs (AMD EPYC, Intel Xeon)."]}